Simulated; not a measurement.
{"step": "Al(CH3)* + H* → Al* + CH4*", "face": "Rh(100)", "about": "Part of a network of reactions for the thermal atomic layer deposition of Rh on itself. The slab was cut from the crystal at rev-vdW-DF2's lattice (a = 3.811 Å), and is 7.6 Å thick, with its lowest 60% of atoms held. In rev-vdW-DF2 its surface energy is 14% above that of the lowest face that was tried, (111). In rev-vdW-DF2's tests of this slab with Cl, CO and an adatom, a finer k-mesh than the energies' moved an energy of adsorption by up to 0.01 eV (0.6%), a wider cell (where the site was the same) by 0.007 eV (0.4%), and more held layers by 0.02 eV (1.1%), where the percentages are of those energies' mean size.", "method": "Plane-wave PAW DFT in our DFT code. rev-vdW-DF2 made the structures and vibrations, from starts that learned potentials proposed, and r²SCAN+rVV10, optB88-vdW and RPBE are single points on those structures. optB88-vdW is close kin to rev-vdW-DF2, so their agreement shows little, and RPBE has no dispersion, so it binds large fragments too weakly. A star marks what is adsorbed. Each fragment is alone in its cell on a clean face, where a film that grows is crowded and rough. Energies are electronic, with no zero-point energy unless they say so. The slab is Rh80, with its lowest 48 atoms held, in a cell of 1.16 nm² by 25 Å, with a dipole correction. Its k-mesh is 2×2 shifted for structures and 3×3 for energies, which are extrapolated from a Gaussian smearing of 0.2 eV. Each energy had a search for lower electronic states. rev-vdW-DF2's also tested for a magnet, and the other methods have spin only where it found one. Wavenumbers are with the slab held still, so by the reduced mass the stretch of a bond to one of its atoms is too low, by up to about half where that atom is much the lighter. Reactants and products are each at their lowest found, and apart, from runs that aren't among those timed here. Atoms count as bonded within 1.22 times the sum of their covalent radii plus 0.1 Å, and hollows of different stacking aren't told apart.", "search": "The learned potential PET-MAD began 18 scans and 40 guesses with the bonds half made, and refined the lowest, which it also tried at 24 other places. Another learned potential climbed from 32 copies of the lowest tops. DFT tried 2 of the lowest paths, and a lower one may exist. Moves between sites and conformers are taken to be faster than the step. One calculator jumped between all these structures, which is the likely cause of any warning on its trajectory's energy.", "known_errors": ["Against 15 barriers of small molecules on Ru, Rh, Ir and NiAl, derived from measurements (three are those of functionals that match molecular beams, one of them RPBE), the mean absolute error was 0.41 eV (46% of the mean size) in rev-vdW-DF2, 0.50 (55%) in r²SCAN+rVV10, 0.35 (39%) in optB88-vdW and 0.16 (18%) in RPBE. On average rev-vdW-DF2 put the 7 from the gas 0.56 eV (77%) too low, the 5 splittings on the surface 0.29 eV (31%) too low and the 3 recombinations 0.28 eV (22%) too high. In rev-vdW-DF2, 29 differences between them of over 0.2 eV (0.87 on average) were 58% off, and 86% had the right sign. So rev-vdW-DF2 missed our pass mark (0.2 eV and 25%, with differences under 50% off and 85% right in sign). RPBE met it. Trends between faces are barely tested. No measured case had a halogen, a precursor or a large ligand, or was on Mo or a silicide.", "In all 26 whole reactions that were checked against tabulated enthalpies (of metal halides, carbonyls and RuO₄), all four methods put the way from the gaseous precursor to the film too far uphill, by a mean 1.6 to 1.9 eV a molecule (47% to 57% of the mean size). Their spread doesn't show this error, and how it's shared among the steps is unknown.", "A random 162 steps were searched again on PET-MAD alone, about three times as hard and from another seed. In rev-vdW-DF2 its top was over 0.1 eV lower (about 14% of a typical barrier) in 24, and that much higher in 11. Only 10 of the lower ones were converged saddles that lead to the products, and those were at most 0.5 eV lower.", "As a test of the program alone, VASP made r²SCAN+rVV10 single points on the same structures for 1099 steps of smaller fragments without spin. Its barriers differed from our DFT code's by a mean 0.004 eV (0.6% of their mean size), and by at most 0.03."], "outcome": "The top is a saddle that was converged on DFT's forces, with a negative curvature along its mode. DFT relaxations from its two sides gave the structures before and after it. Those could stop at 0.05 eV/Å, so either may be a shelf and no true minimum.", "top_above_the_reactants_eV": {"rev-vdW-DF2": 1.41, "r²SCAN+rVV10": 1.48, "optB88-vdW": 1.46, "RPBE": 1.5, "range": "0.09 eV, 6% of their mean size (0.07 eV without RPBE)"}, "reaction_energy_eV": {"rev-vdW-DF2": 0.35, "r²SCAN+rVV10": 0.46, "optB88-vdW": 0.31, "RPBE": 0.37, "range": "0.15 eV, 40% of their mean size (0.15 eV without RPBE)", "signs": "agree"}, "rates": {"about": "By transition-state theory, at kT/h over the highest in free energy of the top and the two sides, with no tunnelling, diffusion or count of equivalent paths. Where two fragments meet, a constant is per site, and is to be multiplied by both coverages. The adsorbate's atoms vibrate harmonically on a rigid slab, with imaginary modes and those under 50 cm⁻¹ raised to that, which understates the entropy of what is loosely bound.", "°C": [200, 300, 400], "forward": {"rev-vdW-DF2_zero_point_change_to_the_top_eV": -0.02, "rev-vdW-DF2_prefactor_over_the_top_at_300_°C_per_s": "3.0e+12", "log10_rate_constant_per_s": {"rev-vdW-DF2": [-2.3, 0.3, 2.1], "r²SCAN+rVV10": [-3.1, -0.4, 1.6], "optB88-vdW": [-2.9, -0.2, 1.7], "RPBE": [-3.3, -0.5, 1.5], "range": [1.0, 0.8, 0.6], "range_without_RPBE": [0.8, 0.7, 0.5]}}, "backward": {"rev-vdW-DF2_zero_point_change_to_the_top_eV": -0.13, "rev-vdW-DF2_prefactor_over_the_top_at_300_°C_per_s": "8.1e+10", "log10_rate_constant_per_s": {"rev-vdW-DF2": [1.0, 2.7, 3.9], "r²SCAN+rVV10": [1.4, 3.0, 4.2], "optB88-vdW": [0.1, 2.0, 3.3], "RPBE": [0.4, 2.2, 3.5], "range": [1.3, 1.0, 0.9], "range_without_RPBE": [1.3, 1.0, 0.9]}}}, "in_rev-vdW-DF2": {"apart": {"Al(CH3)*": "Al to 4 Rh", "H*": "H to 2 Rh", "Al*": "Al to 4 Rh", "CH4*": "no bond to the slab"}, "along_the_path": {"before": {"eV_against_the_top_on_the_structures_mesh": -1.28, "parting_Al1–C2_Å": 1.96, "forming_C2–H6_Å": 3.2, "bonded": "Al to 4 Rh; H to 1 Rh"}, "top": {"eV_against_the_top_on_the_structures_mesh": 0.0, "parting_Al1–C2_Å": 2.17, "forming_C2–H6_Å": 1.49, "bonded": "Al to 4 Rh; H to 1 Rh"}, "after": {"eV_against_the_top_on_the_structures_mesh": -1.01, "parting_Al1–C2_Å": 3.26, "forming_C2–H6_Å": 1.1, "bonded": "Al to 4 Rh"}}, "at_the_top": {"bonds_to_the_slab_Å": {"Al1–Rh(s)": [2.46, 2.48, 2.48, 2.49], "H6–Rh(s)": [1.84]}, "own_bonds_Å": {"Al1–C2": 2.17, "C2–H3": 1.1, "C2–H4": 1.11, "C2–H5": 1.1, "Al1–H6": 1.8}, "bader_charge_e": 1.43, "bader_charges_e": {"Al1": 1.79, "C2": -0.5, "H3": 0.06, "H4": 0.03, "H5": 0.05, "H6": -0.0}, "work_function_eV": {"clean": 5.37, "with_it": 4.71}, "d_band_centre_of_the_bonded_atoms_when_clean_eV": -1.69, "largest_move_of_a_slab_atom_Å": 0.07, "wavenumbers_cm-1": "1180i 76i 76 140 205 238 266 423 455 736 870 1117 1364 1388 1412 2856 3009 3077", "structure_Å": "Al1 0.00 0.00 1.57; C2 0.92 -0.92 3.30; H3 0.79 -1.98 3.56; H4 0.15 -0.36 3.87; H5 1.91 -0.55 3.59; H6 1.25 -1.26 1.89; Rh(s) -1.36 -1.39 0.02; Rh(s) -1.36 1.36 0.04; Rh(s) 1.39 -1.40 0.05; Rh(s) 1.39 1.35 0.02"}}, "run_times": ["a search for a fragment's poses with the learned potential PET-MAD (85 atoms): 163 s on 16 vCPUs (AMD EPYC).", "a search for a step's saddles with the learned potential PET-MAD (86 atoms): 2,334 s on 16 vCPUs (AMD EPYC).", "rev-vdW-DF2 search for a saddle and its ends in our DFT code, with the learned potential PET-MAD choosing the steps, 2 runs (86 atoms): 779 to 1,275 s each on 16 vCPUs (Intel Xeon).", "rev-vdW-DF2 relaxation of a slab in our DFT code (80 atoms): 67 s on 16 vCPUs (Intel Xeon).", "rev-vdW-DF2 single point on a slab in our DFT code, with a search for lower electronic states, 3 runs (80 to 86 atoms): 36 to 509 s each on 16 vCPUs (AMD EPYC).", "r²SCAN+rVV10 single point on a slab in our DFT code, with a search for lower electronic states, 2 runs (80 to 86 atoms): 157 to 716 s each on 16 vCPUs (AMD EPYC, Intel Xeon).", "optB88-vdW single point on a slab in our DFT code, with a search for lower electronic states, 2 runs (80 to 86 atoms): 79 to 129 s each on 16 vCPUs (AMD EPYC, Intel Xeon).", "RPBE single point on a slab in our DFT code, with a search for lower electronic states, 2 runs (80 to 86 atoms): 148 to 153 s each on 16 vCPUs (Intel Xeon).", "searches for saddles and their ends with a learned potential, and not DFT (86 atoms): 18 s on one shared H100.", "rev-vdW-DF2 force constants of an adsorbate by finite differences in our DFT code (86 atoms): 3,999 s on 16 vCPUs (Intel Xeon)."]}